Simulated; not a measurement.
{"subject": "A step of wet etching: the Si–N bond of Si(NHSiH₃)(OH)₂–NHSiH₃, attacked in water by water, helped by H₃PO₄, with 3 further water molecules", "context": "The cluster is a free molecule that stands for one site of silicon nitride, with no lattice to hold it. The etchant is met in hot phosphoric acid. Clusters and etchants are crossed systematically, so this needn't be a workable etch, and one step's rate isn't a film's etch rate.", "cluster_smiles": "O[Si:1](O)(N[SiH3])[NH:2][SiH3]", "etchant_smiles": "[OH2:3].OP(O)(O)=O", "numbered_atoms": "1 is the centre, 2 leaves it, and 3 or an atom like it attacks. Protons on N, O, S and halogens are free to move, so the names are of the starting forms.", "total_charge": 0, "method": {"search": "A learned potential (OrbMol-v2), with a correction for the solvent that we fitted to DFT, searched at random for the complexes, intermediates and saddles, with protons passing directly or by way of the other molecules. It kept only paths on which the named etchant breaks the named bond, though a water may bind the centre too, and which leave the cluster's other bonds whole. So an attack by another of the molecules, on another bond or on a capping group may be faster. Most of that search ran on a quicker network that we taught to copy the potential, which then refined the lowest. All structures are closed shells, so no path by way of radicals, or of the solid's own electrons and holes, was searched.", "structures_and_vibrations": "B3LYP-D4 in PySCF, in a C-PCM continuum of water with SMD's radii (but at least 2 Å for metals), then converged the lowest candidates, followed each saddle downhill to both its ends by relaxations in short steps, and gave the vibrations, by differences of its forces. Its basis is def2-SVP on H to F, and def2-TZVP on heavier atoms without the main groups' f functions, with diffuse functions on N, chalcogens and halogens. Every structure, vibration and energy here is from DFT or beyond. ", "energies": "Final energies are single points by PySCF, in the def2-TZVPD basis with density fitting, in SMD's continuum of water at 25 °C, with SMD18's radii for Br and I and at least 2 Å for each metal. Elements past Kr have def2's scalar-relativistic core potentials, and there is no other relativity, no spin–orbit coupling and no counterpoise correction. The second continuum is C-PCM, with 1.2 times the van der Waals radii (1.32 Å for H, and at least 2.4 Å for metals) and no surface tensions. The values in a vacuum are on the same structures. There most ions with two or more negative charges don't bind their last electrons, which only the basis holds in. CCSD(T) is a composite estimate of its basis limit in a vacuum, with ωB97M-V's solvation energy added: Hartree–Fock in quadruple zeta, MP2's correlation extrapolated from triple and quadruple zeta (both by PySCF), and Psi4's DLPNO-CCSD(T) less its local MP2 in triple zeta, with its normal cut-offs, but for a tight one on pairs and looser ones on triples. The bases are jun-cc-pV(n+d)Z for H, B to F and Al to Cl, cc-pwCVnZ for the d block, and aug-cc-pwCVnZ less its highest diffuse shell for the heavier p block, with core potentials from Cu on. The d block's outer cores and the heavier p block's d shells are correlated, and other cores are frozen. On 14 small reactions of ours, the local approximation was 0.014 eV (0.6% of their mean size) from canonical CCSD(T) on average, and at most 0.04 eV (3%), and bound every complex a little too weakly.", "charges_and_bond_orders": "Charges, Wiberg's bond orders (both in intrinsic atomic orbitals) and frontier levels are ωB97M-V's in SMD. Atoms are numbered by their lines in that point's own structure, and angles are in degrees.", "free_energies": "A free energy adds to each method's energy the zero-point and thermal terms of a rigid rotor and harmonic oscillator, with Grimme's free-rotor entropy for soft modes, at 1 mol/L. Each state is the lowest arrangement that was found for it, with no symmetry number or entropy of conformers, so values are for one bond. Changes of conformer and of hydrogen bonds, the moves of protons away from an intermediate's centre or within the reactants' and products' complexes, and a metal's uptake of water are all taken to be fast.", "barriers_and_rates": "The barrier is the largest rise in free energy along the path, from the separate reactants, their complex, or any intermediate that is reached before that rise's top. B3LYP-D4, with estimated thermal terms, judges which minima off the path are so reached. But where such a minimum seemed deep enough to raise the barrier, and its way in lay within about 30 kJ/mol of that top, ωB97M-V at 25 °C settles it for all methods. Every method's barrier is along the path that is lowest by ωB97M-V, which needn't be its own lowest. Rates are Eyring's, with no tunnelling or recrossing. The continuum is that of pure water at 25 °C at every temperature, which is a rough stand-in for a hot or concentrated bath, and its own entropy is counted in the energy. Bringing molecules together costs a gas's entropy here, so a barrier from the separate reactants probably grows too fast with temperature, by roughly 15 kJ/mol in 100 K, and these rates give no reliable activation energy. One sort of minimum off the path doesn't count towards the barrier: one with another of the molecules on its centre, if breaking the named bond from there was found to be clearly easier than returning to the path."}, "known_errors": "These calculations missed their check against measurements, in every method. On 31 measured rates of molecules in water, ωB97M-V's barriers are 13 kJ/mol (17%) off on average, which is over a hundredfold in rate. It orders 49 of 53 clearly different pairs of molecules' rates rightly, but its differences are about as far off as the measured ones are large. Against 19 etch rates of Si, Ge and their compounds, each taken as one site's barrier, it's 27 kJ/mol (30%) off, and orders only 16 of 21 clear pairs rightly, so it doesn't predict selectivities. Its 22 activation energies are 30 kJ/mol (51%) too low on average. No molecule tested an oxidation, fluoride's attack on Si, or any bond of Si or Ge but Si–O, and nothing tested HfO₂, ZrO₂, a low-k film or any III–V compound but AlN. For Si–N bonds, ωB97M-V's barriers are 38 kJ/mol (40%) too low on average against six etch rates of silicon nitride, and they wrongly make it faster than silica in dilute HF. Water's own path also runs in such a bath, so a barrier above water's doesn't mean that this etchant slows the step. In our own tests, three new searches in place of the one, with an earlier and less thorough way of following them up, moved 102 barriers by 4 kJ/mol (6%) on average, 13 of them by over 10, and by at most 26. Converging and vibrating the structures again in a triple-zeta basis on every atom moved 21 smaller cases' barriers by 1.2 kJ/mol (1.4%) on average, and by at most 4. The forces leave out the grid's response. Adding it, on a finer grid, moved 34 structures' free energies by 0.3 kJ/mol on average (0.4% of a typical barrier), and by at most 3.", "separate_reactants": {"about": "The zero of every level is the cluster alone at 1 mol/L, and the etchant together with its waters at 1 mol/L, each in the continuum.", "cluster": {"centre": "Si2", "centre's_charge": 1.86, "centre's_neighbours": [{"atoms": "Si2–N6", "group": "NH(Si), which leaves", "length_ang": 1.708, "bond_order": 0.78, "charge": -1.21, "hydrogen_bonds_accepted": 0}, {"atoms": "Si2–O1", "group": "OH", "length_ang": 1.65, "bond_order": 0.75, "charge": -0.91, "hydrogen_bonds_accepted": 0, "angle_from_the_leaving_atom": 104}, {"atoms": "Si2–O3", "group": "OH", "length_ang": 1.652, "bond_order": 0.73, "charge": -0.91, "hydrogen_bonds_accepted": 0, "angle_from_the_leaving_atom": 115}, {"atoms": "Si2–N4", "group": "NH(Si)", "length_ang": 1.708, "bond_order": 0.77, "charge": -1.21, "hydrogen_bonds_accepted": 0, "angle_from_the_leaving_atom": 110}], "highest_filled_eV": -9.76, "lowest_empty_eV": 0.717}, "etchant_with_its_waters": {"molecules": "H₃PO₄ + 4 H₂O", "highest_filled_eV": -11.133}}, "mechanism": "associative: the centre takes a new group, and the bond breaks afterwards", "lowest_path_found": [{"point": "the reactants' complex", "molecules": "Si₃H₁₁N₂O₂⁺ + H₂PO₄⁻ + 4 H₂O", "free_energy_at_25_C_kJ_per_mol": {"ωB97M-V": 24.2, "PBE0-D3(BJ)": 12.8, "r²SCAN-D4": 14.8, "LC-ωPBE-D3(BJ)": 20.1, "ωB97M-V in C-PCM": 25.8}, "energy_without_thermal_terms_by_ωB97M-V_kJ_per_mol": -50.6, "centre": "Si2", "centre's_charge": 1.86, "centre's_neighbours": [{"atoms": "Si2–N6", "group": "NH₂(Si), which leaves", "length_ang": 1.836, "bond_order": 0.54, "charge": -0.98, "hydrogen_bonds_accepted": 0}, {"atoms": "Si2–O1", "group": "OH", "length_ang": 1.612, "bond_order": 0.83, "charge": -0.93, "hydrogen_bonds_accepted": 0, "angle_from_the_leaving_atom": 106}, {"atoms": "Si2–O3", "group": "OH", "length_ang": 1.615, "bond_order": 0.82, "charge": -0.92, "hydrogen_bonds_accepted": 0, "angle_from_the_leaving_atom": 106}, {"atoms": "Si2–N4", "group": "NH(Si)", "length_ang": 1.696, "bond_order": 0.8, "charge": -1.2, "hydrogen_bonds_accepted": 0, "angle_from_the_leaving_atom": 108}]}, {"point": "saddle 1", "what": "Between the two ends of its descents, Si2–O8 forms.", "unstable_mode_per_cm": "121i", "that_mode_mostly_changes": ["Si2–O8"], "free_energy_at_25_C_kJ_per_mol": {"ωB97M-V": 50.8, "PBE0-D3(BJ)": 50.3, "r²SCAN-D4": 46.5, "LC-ωPBE-D3(BJ)": 50.4, "ωB97M-V in C-PCM": 55.9}, "energy_without_thermal_terms_by_ωB97M-V_kJ_per_mol": -29.4, "centre": "Si2", "centre's_charge": 1.81, "centre's_neighbours": [{"atoms": "Si2–N6", "group": "NH₂(Si), which leaves", "length_ang": 1.887, "bond_order": 0.51, "charge": -0.95, "hydrogen_bonds_accepted": 0}, {"atoms": "Si2–O1", "group": "OH", "length_ang": 1.641, "bond_order": 0.74, "charge": -0.89, "hydrogen_bonds_accepted": 1, "angle_from_the_leaving_atom": 93}, {"atoms": "Si2–O3", "group": "OH", "length_ang": 1.628, "bond_order": 0.79, "charge": -0.93, "hydrogen_bonds_accepted": 0, "angle_from_the_leaving_atom": 96}, {"atoms": "Si2–N4", "group": "NH(Si)", "length_ang": 1.708, "bond_order": 0.81, "charge": -1.19, "hydrogen_bonds_accepted": 0, "angle_from_the_leaving_atom": 99}, {"atoms": "Si2–O8", "group": "OH₂", "length_ang": 2.319, "bond_order": 0.21, "charge": -0.74, "hydrogen_bonds_accepted": 0, "angle_from_the_leaving_atom": 177}]}, {"point": "intermediate 1", "what": "an adduct", "molecules": "Si₃H₁₃N₂O₃⁺ + H₂PO₄⁻ + 3 H₂O", "free_energy_at_25_C_kJ_per_mol": {"ωB97M-V": 35.8, "PBE0-D3(BJ)": 33.3, "r²SCAN-D4": 29.0, "LC-ωPBE-D3(BJ)": 32.8, "ωB97M-V in C-PCM": 38.2}, "energy_without_thermal_terms_by_ωB97M-V_kJ_per_mol": -51.1, "centre": "Si2", "centre's_charge": 1.8, "centre's_neighbours": [{"atoms": "Si2–N6", "group": "NH₂(Si), which leaves", "length_ang": 1.983, "bond_order": 0.43, "charge": -0.93, "hydrogen_bonds_accepted": 0}, {"atoms": "Si2–O1", "group": "OH", "length_ang": 1.671, "bond_order": 0.69, "charge": -0.89, "hydrogen_bonds_accepted": 1, "angle_from_the_leaving_atom": 86}, {"atoms": "Si2–O3", "group": "OH", "length_ang": 1.649, "bond_order": 0.76, "charge": -0.93, "hydrogen_bonds_accepted": 0, "angle_from_the_leaving_atom": 89}, {"atoms": "Si2–N4", "group": "NH(Si)", "length_ang": 1.721, "bond_order": 0.78, "charge": -1.18, "hydrogen_bonds_accepted": 0, "angle_from_the_leaving_atom": 92}, {"atoms": "Si2–O8", "group": "OH₂", "length_ang": 1.882, "bond_order": 0.42, "charge": -0.71, "hydrogen_bonds_accepted": 0, "angle_from_the_leaving_atom": 176}]}, {"point": "saddle 2", "what": "Between the two ends of its descents, H28 moves from O8 to O9.", "unstable_mode_per_cm": "577i", "that_mode_mostly_changes": ["O8–H28", "O9–H28"], "free_energy_at_25_C_kJ_per_mol": {"ωB97M-V": 27.8, "PBE0-D3(BJ)": 26.2, "r²SCAN-D4": 17.8, "LC-ωPBE-D3(BJ)": 24.4, "ωB97M-V in C-PCM": 28.2}, "energy_without_thermal_terms_by_ωB97M-V_kJ_per_mol": -46.9, "note": "By ωB97M-V, with the thermal terms, it lies under a neighbouring minimum, and so is no barrier from that side.", "centre": "Si2", "centre's_charge": 1.79, "centre's_neighbours": [{"atoms": "Si2–N6", "group": "NH₂(Si), which leaves", "length_ang": 2.005, "bond_order": 0.41, "charge": -0.94, "hydrogen_bonds_accepted": 0}, {"atoms": "Si2–O1", "group": "OH", "length_ang": 1.69, "bond_order": 0.65, "charge": -0.87, "hydrogen_bonds_accepted": 1, "angle_from_the_leaving_atom": 85}, {"atoms": "Si2–O3", "group": "OH", "length_ang": 1.664, "bond_order": 0.73, "charge": -0.92, "hydrogen_bonds_accepted": 0, "angle_from_the_leaving_atom": 86}, {"atoms": "Si2–N4", "group": "NH(Si)", "length_ang": 1.726, "bond_order": 0.77, "charge": -1.18, "hydrogen_bonds_accepted": 0, "angle_from_the_leaving_atom": 91}, {"atoms": "Si2–O8", "group": "OH", "length_ang": 1.803, "bond_order": 0.51, "charge": -0.8, "hydrogen_bonds_accepted": 1, "angle_from_the_leaving_atom": 175}], "other_changing_bonds": [{"atoms": "O8–H28", "length_ang": 1.261, "bond_order": 0.37}, {"atoms": "O9–H28", "length_ang": 1.16, "bond_order": 0.47}]}, {"point": "intermediate 2", "what": "an adduct", "molecules": "Si₃H₁₂N₂O₃ + H₃PO₄ + 3 H₂O", "free_energy_at_25_C_kJ_per_mol": {"ωB97M-V": 28.9, "PBE0-D3(BJ)": 28.0, "r²SCAN-D4": 20.0, "LC-ωPBE-D3(BJ)": 26.7, "ωB97M-V in C-PCM": 31.0}, "energy_without_thermal_terms_by_ωB97M-V_kJ_per_mol": -55.1, "centre": "Si2", "centre's_charge": 1.79, "centre's_neighbours": [{"atoms": "Si2–N6", "group": "NH₂(Si), which leaves", "length_ang": 2.047, "bond_order": 0.39, "charge": -0.93, "hydrogen_bonds_accepted": 0}, {"atoms": "Si2–O1", "group": "OH", "length_ang": 1.69, "bond_order": 0.66, "charge": -0.87, "hydrogen_bonds_accepted": 1, "angle_from_the_leaving_atom": 83}, {"atoms": "Si2–O3", "group": "OH", "length_ang": 1.678, "bond_order": 0.7, "charge": -0.89, "hydrogen_bonds_accepted": 1, "angle_from_the_leaving_atom": 86}, {"atoms": "Si2–N4", "group": "NH(Si)", "length_ang": 1.726, "bond_order": 0.78, "charge": -1.18, "hydrogen_bonds_accepted": 0, "angle_from_the_leaving_atom": 89}, {"atoms": "Si2–O8", "group": "OH", "length_ang": 1.758, "bond_order": 0.56, "charge": -0.85, "hydrogen_bonds_accepted": 1, "angle_from_the_leaving_atom": 175}]}, {"point": "saddle 3", "what": "Between the two ends of its descents, H37 moves from O12 to N4.", "unstable_mode_per_cm": "841i", "that_mode_mostly_changes": ["N4–H37", "O12–H37"], "free_energy_at_25_C_kJ_per_mol": {"ωB97M-V": 36.8, "PBE0-D3(BJ)": 32.0, "r²SCAN-D4": 26.6, "LC-ωPBE-D3(BJ)": 30.7, "ωB97M-V in C-PCM": 44.5}, "energy_without_thermal_terms_by_ωB97M-V_kJ_per_mol": -36.1, "centre": "Si2", "centre's_charge": 1.81, "centre's_neighbours": [{"atoms": "Si2–N6", "group": "NH₂(Si), which leaves", "length_ang": 2.063, "bond_order": 0.37, "charge": -0.93, "hydrogen_bonds_accepted": 0}, {"atoms": "Si2–O1", "group": "OH", "length_ang": 1.708, "bond_order": 0.64, "charge": -0.94, "hydrogen_bonds_accepted": 0, "angle_from_the_leaving_atom": 177}, {"atoms": "Si2–O3", "group": "OH", "length_ang": 1.666, "bond_order": 0.73, "charge": -0.9, "hydrogen_bonds_accepted": 0, "angle_from_the_leaving_atom": 83}, {"atoms": "Si2–N4", "group": "NH(Si)", "length_ang": 1.796, "bond_order": 0.62, "charge": -1.09, "hydrogen_bonds_accepted": 1, "angle_from_the_leaving_atom": 88}, {"atoms": "Si2–O16", "group": "OH", "length_ang": 1.679, "bond_order": 0.68, "charge": -0.87, "hydrogen_bonds_accepted": 1, "angle_from_the_leaving_atom": 83}], "other_changing_bonds": [{"atoms": "N4–H37", "length_ang": 1.358, "bond_order": 0.36}, {"atoms": "O12–H37", "length_ang": 1.165, "bond_order": 0.47}]}, {"point": "intermediate 3", "what": "an adduct", "molecules": "Si₃H₁₃N₂O₃⁺ + H₂PO₄⁻ + 3 H₂O", "free_energy_at_25_C_kJ_per_mol": {"ωB97M-V": 6.3, "PBE0-D3(BJ)": 4.8, "r²SCAN-D4": -1.7, "LC-ωPBE-D3(BJ)": 3.2, "ωB97M-V in C-PCM": 7.4}, "energy_without_thermal_terms_by_ωB97M-V_kJ_per_mol": -84.6, "centre": "Si2", "centre's_charge": 1.82, "centre's_neighbours": [{"atoms": "Si2–N6", "group": "NH₂(Si), which leaves", "length_ang": 1.999, "bond_order": 0.42, "charge": -0.93, "hydrogen_bonds_accepted": 0}, {"atoms": "Si2–O1", "group": "OH", "length_ang": 1.661, "bond_order": 0.72, "charge": -0.9, "hydrogen_bonds_accepted": 0, "angle_from_the_leaving_atom": 92}, {"atoms": "Si2–O3", "group": "OH", "length_ang": 1.651, "bond_order": 0.73, "charge": -0.91, "hydrogen_bonds_accepted": 1, "angle_from_the_leaving_atom": 88}, {"atoms": "Si2–N4", "group": "NH₂(Si)", "length_ang": 1.965, "bond_order": 0.45, "charge": -0.94, "hydrogen_bonds_accepted": 0, "angle_from_the_leaving_atom": 177}, {"atoms": "Si2–O8", "group": "OH", "length_ang": 1.647, "bond_order": 0.74, "charge": -0.92, "hydrogen_bonds_accepted": 0, "angle_from_the_leaving_atom": 87}]}, {"point": "saddle 4", "what": "Between the two ends of its descents, Si2–N6 breaks.", "unstable_mode_per_cm": "71i", "that_mode_mostly_changes": ["Si2–N6"], "free_energy_at_25_C_kJ_per_mol": {"ωB97M-V": 20.4, "PBE0-D3(BJ)": 20.2, "r²SCAN-D4": 12.4, "LC-ωPBE-D3(BJ)": 20.7, "ωB97M-V in C-PCM": 20.5}, "energy_without_thermal_terms_by_ωB97M-V_kJ_per_mol": -60.9, "centre": "Si2", "centre's_charge": 1.87, "centre's_neighbours": [{"atoms": "Si2–N6", "group": "NH₂(Si), which leaves", "length_ang": 2.601, "bond_order": 0.16, "charge": -0.99, "hydrogen_bonds_accepted": 0}, {"atoms": "Si2–O1", "group": "OH", "length_ang": 1.63, "bond_order": 0.78, "charge": -0.88, "hydrogen_bonds_accepted": 0, "angle_from_the_leaving_atom": 83}, {"atoms": "Si2–O3", "group": "OH", "length_ang": 1.624, "bond_order": 0.78, "charge": -0.9, "hydrogen_bonds_accepted": 1, "angle_from_the_leaving_atom": 79}, {"atoms": "Si2–N4", "group": "NH₂(Si)", "length_ang": 1.872, "bond_order": 0.52, "charge": -0.95, "hydrogen_bonds_accepted": 0, "angle_from_the_leaving_atom": 177}, {"atoms": "Si2–O8", "group": "OH", "length_ang": 1.624, "bond_order": 0.79, "charge": -0.92, "hydrogen_bonds_accepted": 0, "angle_from_the_leaving_atom": 82}]}, {"point": "the products' complex", "molecules": "Si₂H₇NO₃ + H₂PO₄⁻ + SiH₆N⁺ + 3 H₂O", "free_energy_at_25_C_kJ_per_mol": {"ωB97M-V": -28.2, "PBE0-D3(BJ)": -36.5, "r²SCAN-D4": -39.7, "LC-ωPBE-D3(BJ)": -30.1, "ωB97M-V in C-PCM": -29.6}, "energy_without_thermal_terms_by_ωB97M-V_kJ_per_mol": -97.9, "centre": "Si2", "centre's_charge": 1.89, "centre's_neighbours": [{"atoms": "Si2–N6", "group": "NH₃(Si), which leaves", "length_ang": 3.873, "bond_order": 0, "charge": -0.8, "hydrogen_bonds_accepted": 0}, {"atoms": "Si2–O1", "group": "OH", "length_ang": 1.638, "bond_order": 0.74, "charge": -0.91, "hydrogen_bonds_accepted": 1}, {"atoms": "Si2–O3", "group": "OH", "length_ang": 1.662, "bond_order": 0.7, "charge": -0.89, "hydrogen_bonds_accepted": 1}, {"atoms": "Si2–N4", "group": "NH(Si)", "length_ang": 1.703, "bond_order": 0.79, "charge": -1.2, "hydrogen_bonds_accepted": 0}, {"atoms": "Si2–O8", "group": "OH", "length_ang": 1.629, "bond_order": 0.77, "charge": -0.94, "hydrogen_bonds_accepted": 0}]}], "barrier": {"at_25_C_kJ_per_mol": {"ωB97M-V": 50.8, "PBE0-D3(BJ)": 50.3, "r²SCAN-D4": 46.5, "LC-ωPBE-D3(BJ)": 50.4, "ωB97M-V in C-PCM": 55.9}, "range_over_the_methods_kJ_per_mol": 9.4, "that_range_as_percent_of_ωB97M-V's_barrier": 19, "by_ωB97M-V_it_runs": "from the separate reactants to saddle 1", "its_parts_by_ωB97M-V_kJ_per_mol": {"energy_in_a_vacuum": -39.1, "the_continuum": 9.7, "zero_point_energy": 18.7, "thermal_enthalpy": -4.2, "minus_T_times_entropy": 65.8}, "the_same_rise_by_the_structures'_B3LYP-D4_kJ_per_mol": 47.5}, "rates": [{"celsius": 25, "barrier_by_ωB97M-V_kJ_per_mol": 50.8, "log10_of_the_rate_per_second_with_1_mol_per_L_of_etchant": {"ωB97M-V": 3.9, "PBE0-D3(BJ)": 4.0, "r²SCAN-D4": 4.7, "LC-ωPBE-D3(BJ)": 4.0, "ωB97M-V in C-PCM": 3.0}, "log10_of_the_dilute_rate_constant_from_the_separate_reactants_by_ωB97M-V_L_per_mol_s": 3.9}, {"celsius": 80, "barrier_by_ωB97M-V_kJ_per_mol": 63.1, "log10_of_the_rate_per_second_with_1_mol_per_L_of_etchant": {"ωB97M-V": 3.5, "PBE0-D3(BJ)": 3.6, "r²SCAN-D4": 4.2, "LC-ωPBE-D3(BJ)": 3.6, "ωB97M-V in C-PCM": 2.8}}, {"celsius": 160, "barrier_by_ωB97M-V_kJ_per_mol": 81.1, "log10_of_the_rate_per_second_with_1_mol_per_L_of_etchant": {"ωB97M-V": 3.2, "PBE0-D3(BJ)": 3.2, "r²SCAN-D4": 3.7, "LC-ωPBE-D3(BJ)": 3.2, "ωB97M-V in C-PCM": 2.6}}], "other_minima": [{"point": "intermediate 4", "what": "an adduct", "molecules": "Si₃H₁₃PN₂O₆ + 4 H₂O", "free_energy_at_25_C_kJ_per_mol": {"ωB97M-V": -2.1, "PBE0-D3(BJ)": -1.2, "r²SCAN-D4": -3.3, "LC-ωPBE-D3(BJ)": -8.0, "ωB97M-V in C-PCM": 4.2}, "energy_without_thermal_terms_by_ωB97M-V_kJ_per_mol": -86.4, "centre": "Si2", "centre's_charge": 1.83, "centre's_neighbours": [{"atoms": "Si2–N6", "group": "NH₂(Si), which leaves", "length_ang": 2.0, "bond_order": 0.43, "charge": -0.93, "hydrogen_bonds_accepted": 0}, {"atoms": "Si2–O1", "group": "OH", "length_ang": 1.647, "bond_order": 0.75, "charge": -0.93, "hydrogen_bonds_accepted": 0, "angle_from_the_leaving_atom": 92}, {"atoms": "Si2–O3", "group": "OH", "length_ang": 1.638, "bond_order": 0.78, "charge": -0.9, "hydrogen_bonds_accepted": 0, "angle_from_the_leaving_atom": 92}, {"atoms": "Si2–N4", "group": "NH₂(Si)", "length_ang": 1.954, "bond_order": 0.45, "charge": -0.94, "hydrogen_bonds_accepted": 0, "angle_from_the_leaving_atom": 177}, {"atoms": "Si2–O13", "group": "O(P)", "length_ang": 1.673, "bond_order": 0.63, "charge": -0.99, "hydrogen_bonds_accepted": 0, "angle_from_the_leaving_atom": 87}]}, {"point": "intermediate 5", "what": "an adduct", "molecules": "Si₃H₁₃PN₂O₆ + 4 H₂O", "free_energy_at_25_C_kJ_per_mol": {"ωB97M-V": 7.3, "PBE0-D3(BJ)": 6.4, "r²SCAN-D4": 3.3, "LC-ωPBE-D3(BJ)": 2.6, "ωB97M-V in C-PCM": 10.5}, "energy_without_thermal_terms_by_ωB97M-V_kJ_per_mol": -78.4, "centre": "Si2", "centre's_charge": 1.79, "centre's_neighbours": [{"atoms": "Si2–N6", "group": "NH(Si), which leaves", "length_ang": 1.751, "bond_order": 0.71, "charge": -1.17, "hydrogen_bonds_accepted": 1}, {"atoms": "Si2–O1", "group": "OH", "length_ang": 1.661, "bond_order": 0.73, "charge": -0.91, "hydrogen_bonds_accepted": 0, "angle_from_the_leaving_atom": 121}, {"atoms": "Si2–O3", "group": "OH", "length_ang": 1.655, "bond_order": 0.74, "charge": -0.93, "hydrogen_bonds_accepted": 0, "angle_from_the_leaving_atom": 119}, {"atoms": "Si2–N4", "group": "NH₂(Si)", "length_ang": 2.015, "bond_order": 0.4, "charge": -0.94, "hydrogen_bonds_accepted": 0, "angle_from_the_leaving_atom": 91}, {"atoms": "Si2–O13", "group": "O(P)", "length_ang": 1.811, "bond_order": 0.49, "charge": -0.97, "hydrogen_bonds_accepted": 0, "angle_from_the_leaving_atom": 89}]}], "ways_into_side_wells": [{"from": "the reactants' complex", "to": "intermediate 5", "point": "saddle 5", "what": "Between the two ends of its descents, Si2–O13 forms.", "unstable_mode_per_cm": "26i", "that_mode_mostly_changes": ["Si2–O13"], "free_energy_at_25_C_kJ_per_mol": {"ωB97M-V": 49.3, "PBE0-D3(BJ)": 44.4, "r²SCAN-D4": 40.3, "LC-ωPBE-D3(BJ)": 46.4, "ωB97M-V in C-PCM": 53.5}, "energy_without_thermal_terms_by_ωB97M-V_kJ_per_mol": -28.2, "centre": "Si2", "centre's_charge": 1.85, "centre's_neighbours": [{"atoms": "Si2–N6", "group": "NH(Si), which leaves", "length_ang": 1.706, "bond_order": 0.78, "charge": -1.2, "hydrogen_bonds_accepted": 1}, {"atoms": "Si2–O1", "group": "OH", "length_ang": 1.611, "bond_order": 0.82, "charge": -0.92, "hydrogen_bonds_accepted": 0, "angle_from_the_leaving_atom": 117}, {"atoms": "Si2–O3", "group": "OH", "length_ang": 1.612, "bond_order": 0.83, "charge": -0.91, "hydrogen_bonds_accepted": 0, "angle_from_the_leaving_atom": 114}, {"atoms": "Si2–N4", "group": "NH₂(Si)", "length_ang": 1.856, "bond_order": 0.54, "charge": -0.94, "hydrogen_bonds_accepted": 0, "angle_from_the_leaving_atom": 105}, {"atoms": "Si2–O13", "group": "O(P)", "length_ang": 3.147, "bond_order": 0.04, "charge": -1.04, "hydrogen_bonds_accepted": 1, "angle_from_the_leaving_atom": 75}]}, {"from": "intermediate 5", "to": "intermediate 4", "point": "saddle 6", "what": "Between the two ends of its descents, H27 moves from O12 to O8 and H32 moves from O8 to N6.", "unstable_mode_per_cm": "693i", "that_mode_mostly_changes": ["N6–H32", "O8–H32"], "free_energy_at_25_C_kJ_per_mol": {"ωB97M-V": 32.6, "PBE0-D3(BJ)": 23.4, "r²SCAN-D4": 17.1, "LC-ωPBE-D3(BJ)": 22.3, "ωB97M-V in C-PCM": 42.7}, "energy_without_thermal_terms_by_ωB97M-V_kJ_per_mol": -45.8, "centre": "Si2", "centre's_charge": 1.8, "centre's_neighbours": [{"atoms": "Si2–N6", "group": "NH(Si), which leaves", "length_ang": 1.798, "bond_order": 0.63, "charge": -1.09, "hydrogen_bonds_accepted": 1}, {"atoms": "Si2–O1", "group": "OH", "length_ang": 1.657, "bond_order": 0.75, "charge": -0.92, "hydrogen_bonds_accepted": 0, "angle_from_the_leaving_atom": 118}, {"atoms": "Si2–O3", "group": "OH", "length_ang": 1.652, "bond_order": 0.74, "charge": -0.91, "hydrogen_bonds_accepted": 0, "angle_from_the_leaving_atom": 118}, {"atoms": "Si2–N4", "group": "NH₂(Si)", "length_ang": 2.014, "bond_order": 0.4, "charge": -0.93, "hydrogen_bonds_accepted": 0, "angle_from_the_leaving_atom": 90}, {"atoms": "Si2–O13", "group": "O(P)", "length_ang": 1.768, "bond_order": 0.54, "charge": -0.99, "hydrogen_bonds_accepted": 0, "angle_from_the_leaving_atom": 89}], "other_changing_bonds": [{"atoms": "N6–H32", "length_ang": 1.4, "bond_order": 0.33}, {"atoms": "O8–H27", "length_ang": 1.057, "bond_order": 0.6}, {"atoms": "O8–H32", "length_ang": 1.145, "bond_order": 0.5}, {"atoms": "O12–H27", "length_ang": 1.45, "bond_order": 0.24}], "other_imaginary_modes_counted_as_real_per_cm": ["26i"]}], "net_reaction": {"about": "That bond's reaction with the neutral reagent, between separate molecules in the continuum with no explicit water, each at 1 mol/L but for water, which is pure. Against eight measured equilibria, ωB97M-V's net reactions are 28 kJ/mol (109%) too favourable for the four in which HF replaces a borate's OH, and 6 (47%) off on average for the rest.", "smiles": "O + O[Si](O)(N[SiH3])N[SiH3] >> N[SiH3] + O[Si](O)(O)N[SiH3]", "free_energy_at_25_C_kJ_per_mol": {"ωB97M-V": -35.9, "PBE0-D3(BJ)": -32.6, "r²SCAN-D4": -39.0, "LC-ωPBE-D3(BJ)": -30.7, "CCSD(T)": -35.3, "ωB97M-V in C-PCM": -40.0}, "energy_without_thermal_terms_by_ωB97M-V_kJ_per_mol": -22.2}, "other_saddles_or_held_points": {"about": "These are the structures' own B3LYP-D4 energies, with no thermal terms, above the reactants' complex. None is on the paths above.", "list": [{"between": ["an adduct", "an adduct"], "is_a_saddle": true, "energy_kJ_per_mol": 7.7, "changing_bonds_ang": ["O–H 1.18", "O–H 1.25"]}, {"between": ["intermediate 4", "an adduct"], "is_a_saddle": true, "energy_kJ_per_mol": 19.5, "changing_bonds_ang": ["Si–O 2.69"]}, {"between": ["intermediate 3", "an adduct"], "is_a_saddle": true, "energy_kJ_per_mol": 41.1, "changing_bonds_ang": ["Si–O 2.76"]}]}, "starts_in_the_search": 9673, "doubts": ["Some of these results are doubtful; see the notes after them."], "series": ["Si(OH)–NHSiH₃, with OH or NHSiH₃ on the centre, in which what changes is the number of NHSiH₃ groups on the centre", "Si(NHSiH₃)(OH)₂–NHSiH₃ with each etchant"], "structures_ang": {"the separate cluster": ["O 1.106 1.674 -1.715", "Si 0.167 0.816 -0.665", "O -0.962 1.800 0.033", "N 0.983 0.200 0.704", "Si 0.586 0.372 2.384", "N -0.464 -0.460 -1.607", "Si -0.858 -2.058 -1.063", "H 1.444 2.533 -1.421", "H -1.684 2.144 -0.513", "H 1.817 -0.357 0.514", "H -0.804 -0.066 2.664", "H 0.715 1.774 2.861", "H 1.528 -0.479 3.150", "H -0.614 -0.278 -2.601", "H -1.700 -2.701 -2.101", "H 0.344 -2.906 -0.843", "H -1.604 -2.008 0.219"], "the reactants' complex": ["O 0.404 1.446 2.216", "Si 0.611 1.680 0.634", "O 1.911 1.027 -0.066", "N 0.567 3.344 0.312", "Si 1.105 4.196 -1.107", "N -0.834 0.899 -0.188", "Si -2.360 1.881 -0.330", "O 1.988 -1.366 -1.196", "O -1.531 -2.559 -1.491", "P -1.070 -2.752 0.023", "O -1.869 -4.073 0.446", "O -1.527 -1.574 0.850", "O 0.393 -3.103 0.093", "O 1.914 -2.623 2.308", "O -0.133 -0.944 3.101", "O -0.186 -0.514 -2.573", "H 0.228 0.523 2.592", "H 1.950 0.102 -0.440", "H 0.212 3.930 1.070", "H 2.510 4.668 -0.995", "H 0.231 5.375 -1.318", "H 1.008 3.273 -2.262", "H -1.075 -0.016 0.288", "H -2.138 2.871 -1.400", "H -3.429 0.925 -0.679", "H -2.591 2.512 0.982", "H 2.849 -1.749 -1.421", "H 1.475 -2.067 -0.710", "H -1.089 -1.793 -1.960", "H -2.827 -3.943 0.556", "H -0.565 0.581 -1.147", "H 2.008 -3.443 2.814", "H 1.373 -2.869 1.515", "H -0.724 -1.225 2.359", "H 0.661 -1.516 2.973", "H 0.729 -0.794 -2.328", "H -0.177 -0.307 -3.520"], "saddle 1": ["O -0.362 0.876 -0.312", "Si 0.503 -0.398 -0.880", "O 0.699 -1.672 0.115", "N 0.699 -0.598 -2.565", "Si 2.012 -0.556 -3.694", "N 2.151 0.426 -0.472", "Si 2.371 2.167 -0.941", "O -1.580 -1.306 -1.343", "O -3.139 -1.187 0.825", "P -2.424 -1.540 2.107", "O -1.094 -2.226 1.962", "O -3.457 -2.450 2.932", "O -2.295 -0.265 3.054", "O -2.971 1.304 -0.220", "O -0.289 1.324 2.376", "O 2.320 0.395 2.368", "H -1.347 0.993 -0.421", "H -0.015 -1.897 0.780", "H -0.178 -0.860 -3.019", "H 3.229 -0.068 -3.000", "H 1.701 0.354 -4.824", "H 2.298 -1.901 -4.255", "H 2.934 -0.143 -0.818", "H 3.827 2.393 -1.053", "H 1.698 2.387 -2.234", "H 1.782 2.974 0.141", "H -1.483 -2.237 -1.594", "H -2.186 -1.316 -0.552", "H -3.181 0.436 0.207", "H 2.251 0.371 0.574", "H -3.100 -2.800 3.766", "H -0.434 2.257 2.598", "H -3.469 1.306 -1.051", "H -0.303 1.275 1.387", "H -1.535 0.350 2.820", "H 2.940 1.060 2.703", "H 1.425 0.772 2.532"], "intermediate 1": ["O 0.096 1.390 0.097", "Si 0.972 0.120 -0.545", "O 1.437 -1.069 0.498", "N 1.448 0.101 -2.199", "Si 0.463 -0.116 -3.609", "N 2.593 1.140 -0.029", "Si 2.591 2.917 -0.378", "O -0.632 -0.728 -1.041", "O -2.446 0.400 0.351", "P -2.912 -0.060 1.720", "O -2.498 -1.433 2.152", "O -4.515 -0.038 1.780", "O -2.535 1.042 2.805", "O -0.389 -2.875 1.439", "O 0.019 1.723 2.835", "O -0.774 -3.312 -1.191", "H -0.878 1.262 0.162", "H 0.777 -1.739 0.801", "H 2.410 0.355 -2.419", "H -0.721 0.779 -3.622", "H -0.018 -1.509 -3.791", "H 1.321 0.226 -4.773", "H 3.421 0.689 -0.437", "H 4.006 3.333 -0.497", "H 1.881 3.143 -1.649", "H 1.946 3.592 0.762", "H -0.664 -1.735 -1.165", "H -1.454 -0.429 -0.526", "H -0.142 -3.442 2.184", "H 2.708 0.997 0.983", "H -4.916 0.782 1.445", "H 0.558 1.035 3.255", "H -1.179 -2.341 1.735", "H 0.211 1.645 1.871", "H -1.557 1.284 2.843", "H -0.615 -3.408 -0.220", "H -0.011 -3.724 -1.624"], "saddle 2": ["O -0.197 1.575 -0.110", "Si 0.411 0.153 -0.789", "O 0.745 -1.103 0.250", "N 0.889 0.102 -2.447", "Si -0.128 0.012 -3.844", "N 2.200 0.885 -0.254", "Si 2.476 2.645 -0.504", "O -1.263 -0.388 -1.182", "O -2.782 -0.315 0.699", "P -2.431 -1.332 1.805", "O -1.490 -2.406 1.356", "O -3.769 -2.038 2.298", "O -1.940 -0.544 3.071", "O 2.383 0.441 2.697", "O -0.235 1.321 2.656", "O -1.660 -3.071 -1.332", "H -1.117 1.786 -0.328", "H -0.008 -1.651 0.554", "H 1.873 0.241 -2.670", "H -1.153 1.086 -3.884", "H -0.837 -1.287 -3.975", "H 0.759 0.171 -5.027", "H 2.938 0.327 -0.698", "H 3.939 2.849 -0.621", "H 1.815 3.073 -1.751", "H 1.963 3.360 0.679", "H -1.340 -1.341 -1.440", "H -2.081 -0.321 -0.226", "H 3.026 0.945 3.220", "H 2.301 0.680 0.757", "H -4.460 -1.438 2.629", "H -0.265 1.509 1.689", "H 2.517 -0.484 2.958", "H 0.684 0.994 2.795", "H -1.240 0.196 2.898", "H -0.899 -3.617 -1.582", "H -1.623 -3.013 -0.348"], "intermediate 2": ["O -0.141 1.660 -0.057", "Si 0.454 0.246 -0.767", "O 0.832 -0.992 0.300", "N 0.986 0.187 -2.408", "Si -0.015 0.026 -3.811", "N 2.266 1.041 -0.241", "Si 2.489 2.798 -0.571", "O -1.167 -0.308 -1.158", "O -2.835 -0.253 0.711", "P -2.421 -1.223 1.863", "O -1.417 -2.240 1.433", "O -3.731 -1.974 2.344", "O -2.006 -0.356 3.093", "O 1.803 -0.602 2.850", "O -0.136 1.327 2.740", "O -1.565 -3.030 -1.243", "H -1.079 1.836 -0.223", "H 0.068 -1.534 0.597", "H 1.969 0.340 -2.623", "H -1.068 1.071 -3.896", "H -0.686 -1.295 -3.913", "H 0.880 0.175 -4.989", "H 3.016 0.481 -0.662", "H 3.943 3.034 -0.741", "H 1.780 3.153 -1.814", "H 1.990 3.546 0.597", "H -1.240 -1.263 -1.392", "H -2.169 -0.240 -0.103", "H 1.577 -0.831 1.918", "H 2.373 0.887 0.768", "H -4.437 -1.407 2.702", "H -0.126 1.547 1.780", "H 2.750 -0.395 2.842", "H 0.656 0.748 2.866", "H -1.257 0.349 2.934", "H -0.797 -3.577 -1.464", "H -1.537 -2.933 -0.265"], "saddle 3": ["O -0.886 -2.327 -0.075", "Si -0.418 -0.951 -0.973", "O -0.503 -1.742 -2.437", "N 1.168 -0.781 -0.149", "Si 2.066 -2.254 0.262", "N 0.103 0.658 -2.154", "Si -1.262 1.433 -3.035", "O -3.456 -0.736 1.336", "O -0.703 2.198 0.883", "P 0.315 1.884 2.057", "O 1.649 2.638 1.653", "O 0.590 0.354 2.029", "O -0.152 2.389 3.369", "O -1.249 -1.602 2.675", "O 2.850 1.729 -0.542", "O -1.591 0.113 -0.415", "H -1.030 -2.196 0.882", "H -0.792 -2.663 -2.353", "H 1.803 -0.078 -0.550", "H 1.964 -3.272 -0.808", "H 3.483 -1.843 0.411", "H 1.579 -2.806 1.543", "H 0.827 0.340 -2.808", "H -1.775 2.526 -2.187", "H -0.722 1.982 -4.301", "H -2.300 0.429 -3.328", "H -2.789 -1.049 1.991", "H -3.876 0.035 1.746", "H -1.082 1.404 0.387", "H 2.092 2.315 0.813", "H 0.561 1.370 -1.573", "H -0.579 -0.883 2.648", "H -1.075 -2.113 3.479", "H 2.826 2.348 -1.288", "H 3.793 1.561 -0.386", "H -2.303 -0.249 0.178", "H 0.874 -0.161 1.023"], "intermediate 3": ["O 0.465 0.529 -2.895", "Si 0.532 0.028 -1.312", "O -0.566 -1.057 -0.728", "N -0.604 1.582 -0.918", "Si -2.089 1.797 -1.925", "N 1.715 -1.511 -1.790", "Si 3.479 -1.157 -1.979", "O 1.752 0.553 -0.338", "O -1.527 1.675 1.806", "P -2.459 0.490 1.916", "O -3.891 0.946 2.492", "O -2.039 -0.459 3.110", "O -2.651 -0.262 0.622", "O 0.488 -1.062 3.132", "O 0.722 -2.757 0.963", "O 1.111 1.462 2.119", "H 0.827 -0.016 -3.606", "H -1.379 -0.739 -0.231", "H -0.871 1.613 0.088", "H -3.108 2.463 -1.085", "H -1.722 2.664 -3.062", "H -2.563 0.481 -2.386", "H 1.347 -2.004 -2.613", "H 3.621 0.151 -2.645", "H 4.095 -1.187 -0.641", "H 4.045 -2.227 -2.832", "H 0.886 -0.215 2.831", "H 1.548 1.000 0.521", "H -0.005 2.407 -1.047", "H -4.423 1.442 1.848", "H 0.632 -1.700 2.392", "H 1.608 -2.189 -1.022", "H -1.051 -0.712 3.124", "H 0.323 -3.634 1.066", "H 0.106 -2.252 0.380", "H 1.513 2.224 2.562", "H 0.132 1.636 2.081"], "saddle 4": ["O 0.269 1.060 -3.008", "Si 0.507 0.772 -1.421", "O -0.065 -0.581 -0.729", "N -0.780 2.008 -0.855", "Si -2.469 1.906 -1.545", "N 2.205 -0.982 -2.320", "Si 1.510 -2.547 -2.692", "O 1.853 1.424 -0.788", "O -0.928 1.652 1.934", "P -1.889 0.503 2.119", "O -3.283 1.187 2.525", "O -1.539 -0.352 3.404", "O -2.058 -0.383 0.910", "O -0.127 -2.492 3.015", "O 1.697 -1.525 1.286", "O 1.728 1.211 1.895", "H 0.777 0.575 -3.672", "H -0.861 -0.527 -0.104", "H -0.825 1.966 0.196", "H -2.488 2.828 -2.697", "H -2.706 0.513 -1.956", "H -3.394 2.343 -0.483", "H 2.822 -0.985 -1.505", "H 1.192 -3.230 -1.420", "H 0.282 -2.343 -3.497", "H 2.434 -3.407 -3.479", "H 0.600 -2.193 2.401", "H 1.926 1.409 0.205", "H -0.406 2.947 -1.052", "H -4.010 0.555 2.661", "H -0.985 -1.192 3.249", "H 2.729 -0.547 -3.083", "H 0.319 -2.778 3.826", "H 1.856 -0.620 1.631", "H 1.121 -1.361 0.510", "H 2.220 1.778 2.508", "H 0.764 1.410 2.033"], "the products' complex": ["O -1.256 1.393 -1.109", "Si -1.029 1.545 0.506", "O -1.858 0.253 1.141", "N -1.598 3.033 1.106", "Si -0.703 4.334 1.829", "N -0.489 -2.271 0.898", "Si -1.404 -3.819 1.115", "O 0.551 1.523 0.902", "O 2.200 -0.119 -2.682", "P 2.049 -1.057 -1.415", "O 3.277 -2.074 -1.595", "O 0.814 -1.917 -1.511", "O 2.214 -0.259 -0.144", "O -1.611 -0.980 -2.199", "O 1.915 -1.587 2.237", "O 0.881 2.129 -2.639", "H -1.445 0.494 -1.515", "H -2.039 0.270 2.094", "H -2.600 3.204 1.009", "H -0.039 3.919 3.092", "H -1.668 5.420 2.127", "H 0.352 4.855 0.923", "H -1.089 -1.423 0.984", "H -0.421 -4.907 0.948", "H -2.443 -3.835 0.069", "H -1.977 -3.786 2.474", "H 1.158 0.856 0.478", "H 0.296 -2.134 1.577", "H 1.680 0.752 -2.659", "H 4.153 -1.667 -1.481", "H -0.027 -2.197 -0.048", "H -0.704 -1.351 -2.048", "H -1.711 -0.919 -3.161", "H 2.112 -1.074 1.414", "H 1.823 -0.920 2.933", "H 0.058 1.937 -2.124", "H 0.579 2.380 -3.525"], "intermediate 4": ["O -1.086 0.323 2.308", "Si -0.760 0.556 0.710", "O -1.752 1.373 -0.305", "N -1.758 -1.066 0.273", "Si -2.288 -1.274 -1.439", "N 0.319 2.198 1.082", "Si 1.537 2.661 -0.169", "O 1.343 0.805 3.475", "O 2.538 -1.535 -0.679", "P 1.567 -1.360 0.563", "O 0.667 -2.559 0.740", "O 2.403 -0.952 1.739", "O 0.643 -0.128 0.108", "O -1.340 4.004 -0.758", "O 1.399 -2.499 -2.845", "O 0.167 -4.306 -1.243", "H -0.356 0.548 2.932", "H -1.636 2.341 -0.474", "H -1.132 -1.845 0.550", "H -3.537 -0.517 -1.632", "H -2.529 -2.720 -1.646", "H -1.199 -0.810 -2.317", "H -0.312 2.985 1.277", "H 2.765 1.900 0.126", "H 1.002 2.343 -1.504", "H 1.792 4.111 -0.037", "H 1.818 0.114 2.940", "H 1.581 0.653 4.401", "H -2.570 -1.127 0.900", "H 0.303 -3.690 -0.474", "H -2.051 4.574 -0.425", "H 0.815 2.032 1.972", "H -1.270 4.218 -1.702", "H 2.098 -1.870 -1.524", "H 0.757 -1.869 -3.208", "H 0.855 -3.198 -2.398", "H -0.793 -4.416 -1.318"], "intermediate 5": ["O -1.085 -0.654 1.321", "Si -0.730 0.558 0.242", "O -1.447 0.540 -1.249", "N -2.423 1.404 0.931", "Si -2.716 1.325 2.711", "N 0.196 1.962 0.727", "Si 1.516 2.583 -0.238", "O 1.842 0.766 2.806", "O 2.508 -1.868 -1.176", "P 1.702 -1.384 0.073", "O 0.893 -2.464 0.735", "O 2.851 -0.837 0.997", "O 0.798 -0.205 -0.363", "O -0.009 -0.192 -3.517", "O 0.916 -2.748 -2.974", "O -0.780 -3.741 -1.042", "H -0.494 -1.437 1.289", "H -0.899 0.242 -2.008", "H -2.488 2.368 0.582", "H -1.425 1.507 3.401", "H -3.348 0.030 3.018", "H -3.632 2.437 3.056", "H -0.322 2.723 1.167", "H 2.815 1.962 0.106", "H 1.289 2.414 -1.695", "H 1.602 4.036 0.059", "H 2.515 -0.258 1.758", "H 1.302 0.300 3.464", "H -3.182 0.910 0.446", "H -0.243 -3.307 -0.335", "H -0.514 -0.021 -4.329", "H 1.193 1.240 2.229", "H 0.767 0.389 -3.579", "H 1.913 -2.254 -1.928", "H 0.531 -1.891 -3.272", "H 0.225 -3.150 -2.391", "H -1.636 -3.287 -1.020"], "saddle 5": ["O -1.085 -0.456 1.034", "Si -1.113 0.963 0.273", "O -1.466 0.957 -1.299", "N -2.683 1.635 0.999", "Si -3.033 1.281 2.777", "N 0.088 2.093 0.713", "Si 1.233 2.947 -0.296", "O 2.180 0.592 2.481", "O 2.626 -2.511 -1.203", "P 1.954 -1.468 -0.212", "O 0.814 -2.126 0.551", "O 3.177 -1.199 0.770", "O 1.554 -0.201 -0.924", "O 0.073 -0.334 -3.054", "O 0.788 -3.085 -3.018", "O -0.820 -3.784 -0.881", "H -0.336 -1.123 0.877", "H -0.941 0.476 -1.998", "H -2.713 2.655 0.841", "H -1.759 1.509 3.482", "H -3.498 -0.114 2.832", "H -4.077 2.245 3.171", "H -0.026 2.505 1.643", "H 2.631 2.571 0.020", "H 0.944 2.666 -1.716", "H 1.088 4.403 -0.036", "H 2.910 -0.541 1.477", "H 1.702 0.145 3.197", "H -3.469 1.276 0.435", "H -0.273 -3.185 -0.313", "H 0.385 0.232 -3.777", "H 1.478 0.985 1.925", "H 0.765 -0.271 -2.329", "H 1.992 -2.775 -1.946", "H 0.485 -2.173 -3.220", "H 0.121 -3.415 -2.368", "H -1.697 -3.373 -0.907"], "saddle 6": ["O -0.906 -0.746 1.608", "Si -0.547 0.472 0.543", "O -1.234 0.592 -0.955", "N -2.252 1.317 1.204", "Si -3.767 0.574 0.557", "N 0.394 1.874 1.163", "Si 1.512 2.676 0.029", "O 2.001 0.909 2.879", "O 2.708 -1.821 -0.894", "P 1.909 -1.395 0.407", "O 1.049 -2.532 0.925", "O 2.936 -0.869 1.393", "O 0.958 -0.231 -0.063", "O 0.237 0.052 -3.236", "O 1.038 -2.569 -2.767", "O -0.774 -3.445 -0.873", "H -0.320 -1.533 1.528", "H -0.686 0.338 -1.731", "H -2.249 1.290 2.230", "H -4.134 1.314 -0.665", "H -4.812 0.745 1.593", "H -3.542 -0.858 0.297", "H -0.164 2.579 1.652", "H 2.865 2.102 0.175", "H 1.052 2.541 -1.369", "H 1.535 4.107 0.411", "H 2.445 0.124 2.328", "H 1.529 0.514 3.632", "H -2.252 2.315 0.960", "H -0.152 -3.132 -0.166", "H -0.232 0.296 -4.050", "H 1.231 1.363 2.162", "H 1.018 0.630 -3.214", "H 2.107 -2.147 -1.643", "H 0.722 -1.679 -3.043", "H 0.314 -2.921 -2.193", "H -1.535 -2.848 -0.814"]}, "notes_on_the_results": {"doubts": ["For saddle 5: the surface is so flat that the vibrations don't confirm it as a saddle.", "A side branch leads to intermediate 4, with another of the molecules bound to the centre. By a scan on the learned potential, with ωB97M-V's energy at its top, breaking the named bond from there, or one like it, is easier than returning to the path. That rival reaction may well be the main one, and the barrier leaves its branch out."]}, "run_times": ["search by a learned potential (OrbMol-v2) plus a model of solvation (37 atoms): 915 s on 32 vCPUs (AMD EPYC).", "convergence of saddles, with the descents to their ends, by B3LYP-D4 in C-PCM water, in PySCF, 9 runs (37 atoms): 675 to 1,556 s each on 16 vCPUs (AMD EPYC).", "relaxation of the lowest candidates by B3LYP-D4 in C-PCM water, in PySCF, 7 runs (37 atoms): 583 to 1,441 s each on 16 vCPUs (AMD EPYC).", "vibrations by B3LYP-D4 in C-PCM water, in PySCF, 26 runs (37 atoms): 763 to 1,390 s each on 32 vCPUs (AMD EPYC, Intel Xeon).", "def2-TZVPD single points in PySCF, in four functionals in SMD water, and in ωB97M-V also in C-PCM and a vacuum, 15 runs (37 atoms): 1,228 to 1,858 s each on 8 vCPUs (AMD EPYC, Intel Xeon).", "search by a learned potential (OrbMol-v2) plus a model of solvation, 4 runs (13 to 20 atoms): 157 to 636 s each on 16 vCPUs (AMD EPYC, Intel Xeon).", "relaxation of the lowest candidates by B3LYP-D4 in C-PCM water, in PySCF, 3 runs (17 to 20 atoms): 146 to 182 s each on 8 vCPUs (AMD EPYC, Intel Xeon).", "vibrations by B3LYP-D4 in C-PCM water, in PySCF, 3 runs (17 to 20 atoms): 153 to 352 s each on 16 vCPUs (AMD EPYC, Intel Xeon).", "def2-TZVPD single points in PySCF, in four functionals in SMD water, and in ωB97M-V also in C-PCM and a vacuum, 6 runs (3 to 20 atoms): 18 to 464 s each on 4 vCPUs (AMD EPYC, Intel Xeon).", "search by a learned potential (OrbMol-v2) plus a model of solvation, 2 runs (3 to 7 atoms): 10 to 22 s each on 4 vCPUs (AMD EPYC).", "relaxation of the lowest candidates by B3LYP-D4 in C-PCM water, in PySCF, 3 runs (3 to 13 atoms): 17 to 172 s each on 4 vCPUs (AMD EPYC).", "vibrations by B3LYP-D4 in C-PCM water, in PySCF, 3 runs (3 to 13 atoms): 7 to 272 s each on 4 vCPUs (AMD EPYC)."]}